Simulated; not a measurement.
{"formula": "Zr3Pd4Sb4", "space_group": "I-42m", "property": "band gap under pressure", "method": {"name": "r²SCAN, from cells of slightly less and more volume with the shape and atoms relaxed, at 0 K", "program": "dft", "known_error": "In our tests of r²SCAN on nine mostly stiff crystals without moments, the gap's dE/d ln V was on average 1.0 eV from the measured one and its dE/dP 7 meV per GPa, though a soft crystal's error per GPa can be many times that."}, "notes": ["The slopes leave out spin–orbit coupling, which can change them."], "caution": "Some of these results are doubtful; see the notes after them.", "values": {"gap_slope_with_pressure_meV_per_GPa": 12.5, "gap_slope_with_log_volume_eV": -1.39, "least_direct_gap_slope_with_log_volume_eV": -0.53, "hydrostatic_bulk_modulus_GPa": 111}, "structure": {"cell": {"a": 6.347, "c": 12.518}, "sites": [["Zr", "2a", 0, 0, 0], ["Zr", "4d", 0, 0.5, 0.25], ["Pd", "8i", 0.2401, 0.2401, 0.1288], ["Sb", "4c", 0, 0.5, 0], ["Sb", "4e", 0, 0, 0.2604]], "relaxed_in": "r²SCAN", "starting_structure": "a calculated one from the Open Quantum Materials Database"}, "ground_state": {"method": "r²SCAN", "program": "dft", "energy_above_hull_meV_per_atom": 0, "band_gap_eV": 0.82, "band_gap_with_spin_orbit_eV": 0.78, "magnetic_order": "none"}, "notes_on_the_results": {"notes": ["With 2% less and more volume (steps of 0.02 in ln V), and the shape and atoms relaxed, the pressure changes by +2.33 and −2.11 GPa, which is a bulk modulus of 111 GPa. Each 1% of volume changes a by 0.33% and c by 0.34%.", "The r²SCAN gap changes by +25 meV when squeezed and by −30 meV when stretched, so dE/d ln V is −1.39 eV and dE/dP is 12.5 meV per GPa.", "The least direct gap changes by +10 meV when squeezed and by −11 meV when stretched, so its dE/d ln V is −0.53 eV and its dE/dP is 4.8 meV per GPa.", "A slope of under 1 eV in the volume is within the method's error, so even its sign is unsure.", "The remaining notes are on the crystal's structure and ground state.", "Without spin–orbit coupling, a narrow gap in r²SCAN of a compound of Sb, Te, Hg or Tl can be too wide as well as too narrow."]}, "run_times": {"this_property": ["r²SCAN relaxation in a fixed cell, 5 runs (11 atoms, 147 k-points): from 11 s to 18 s (both of those: 2 steps) on 16 vCPUs (AMD EPYC), summing to 69 s.", "r²SCAN single point with band energies, 3 runs (11 atoms, 5×5×5 k-mesh, bands at 32 k-points): 31 to 32 s each on 4 vCPUs (AMD EPYC), summing to 94 s.", "Together these used 25 vCPU-minutes."]}}